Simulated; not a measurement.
{"formula": "CaY4Si3O13", "space_group": "P6_3", "property": "spontaneous polarisation and its reversal", "method": {"name": "r²SCAN, by the Berry phase along a path from a relaxed non-polar structure, at 0 K", "program": "The DFT code, with our own scripts for that structure, the path, the branch and the barrier", "known_error": "In our tests on 22 ferroelectric phases, the polarisation at 0 K was typically 28% from the one measured at finite temperature and usually too high, by half or more in all five with barriers under 5 meV per atom. At worst it was 6.6 times the measured one in SrBi₂Ta₂O₉ and 3.5 times in Sn₂P₂S₆, or 1.9 and 2.3 times other published values, which we took up only after seeing those misses. No measurement tests the barrier or the field."}, "notes": ["The polarisation by this route is the change from the reference, a non-polar structure halfway to the reversed crystal, on the one branch that the Berry phase follows over 8 points of a path from there to the crystal, which are interpolated and not relaxed. It is the charge that this route carries, and one that moves other atoms, or turns whole molecules, can give another size or the opposite sign.", "The reference was relaxed with its symmetry held, and is given with its own axes, origin and order of sites.", "References were sought only in the crystal's primitive cell. An antipolar order that needs a larger cell wasn't tried, and could lie far lower, even below the crystal.", "The remaining notes are on the crystal's structure and ground state.", "The gap in r²SCAN is typically 20 to 30% too narrow, by our tests."], "caution": "Some of these results are doubtful; see the notes after them.", "values": {"spontaneous_polarisation_μC_per_cm2": null, "switching_barrier_upper_bound_meV_per_atom": 127, "polar_well_depth_upper_bound_meV_per_atom": 122, "ideal_switching_field_upper_bound_MV_per_cm": null, "polarisation_by_this_route_μC_per_cm2": 0.7, "its_components_along_the_axes_μC_per_cm2": {"c": 0.7}, "quanta_between_branches_μC_per_cm2": {"c": 21.2}, "shifts_along_the_polarisation_Å": {"Ca": 0.02, "Y1": 0.0, "Y2": 0.0, "Si": 0.01, "O1": -0.02, "O2": -0.06, "O3": 0.06, "O4": 0.01, "O5": 0.0}, "reference_band_gap_eV": 4.44, "reference_energy_above_the_crystal_meV_per_atom": 122, "reference_structure": {"space_group": "P6_322", "cell": {"a": 9.311, "c": 6.883}, "sites": [["Ca", "2c", "1/3", "2/3", 0.25], ["Y", "2d", "1/3", "2/3", 0.75], ["Y", "6g", 0.2351, 0, 0], ["Si", "6g", 0.5844, 0, 0], ["O", "2a", 0, 0, 0], ["O", "12i", 0.0023, 0.3033, 0.3195], ["O", "12i", 0.15, 0.5425, 0.9918]]}}, "structure": {"cell": {"a": 9.346, "c": 6.79}, "sites": [["Ca", "2b", "1/3", "2/3", 0.0006], ["Y", "2b", "1/3", "2/3", 0.4972], ["Y", "6c", 0.0031, 0.7661, 0.2471], ["Si", "6c", 0.0273, 0.6288, 0.7493], ["O", "2a", 0, 0, 0.2445], ["O", "6c", 0.0893, 0.751, 0.558], ["O", "6c", 0.0914, 0.7547, 0.9364], ["O", "6c", 0.1255, 0.5261, 0.7402], ["O", "6c", 0.1705, 0.4865, 0.2561]], "relaxed_in": "r²SCAN", "starting_structure": "a guess, made by putting other elements into another crystal's structure, and relaxing or resizing it with learned potentials"}, "ground_state": {"method": "r²SCAN", "program": "dft", "energy_above_hull_meV_per_atom": 0, "magnetic_order": "none"}, "notes_on_the_results": {"notes": ["The polarisation is given as this route's and not as the crystal's, since the route carries so little charge for its barrier that a field is unlikely to drive it.", "The shifts of the crystal's sites run from the reference to the crystal, and are measured from the mean of the O atoms. The largest shift in any direction is 1.24 Å, of O.", "The path has a hump, 68% of the way from the crystal to the reference. It may be far smaller or absent on a better path, and another route could be easier. Without the hump, the barrier would be the reference's own height.", "No switching field is given, since the polarisation is under 1 μC/cm².", "The path has a gap at every point that was calculated.", "The search went on to far references, which take a large shear, or a shift of over 1.2 Å for some atom or 0.56 Å as a root mean square. Their paths' values are printed only for comparison, since a real crystal may well not switch by so long a route.", "A far one, in space group P6_3/m, lies 319 meV per atom above the crystal. Its unrelaxed path's barrier is 319 meV per atom, and it carries 52.2 μC/cm²."]}, "run_times": {"this_property": ["r²SCAN relaxation, 2 runs (42 atoms, 36 k-points): 43 s (8 steps) and 46 s (9 steps) on 16 vCPUs (Intel Xeon).", "r²SCAN single point, 2 runs (42 atoms, 96 k-points): 18 to 32 s each on 16 vCPUs (Intel Xeon).", "r²SCAN single point with band energies, 4 runs (42 atoms, 36 k-points): from 9 s (bands at 3 k-points) to 21 s (bands at 48 k-points) on 16 vCPUs, summing to 70 s.", "r²SCAN single point with Berry-phase polarisation, 18 runs (42 atoms, 36 k-points): 28 to 63 s each on 4 vCPUs (Intel Xeon), summing to 13 min.", "Together these used 1.8 vCPU-hours."]}}